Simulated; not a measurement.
{"formula": "CeCo12B6", "space_group": "R-3m", "property": "magnetic ground state among collinear orders", "method": {"name": "r²SCAN", "program": "dft", "known_error": "On compounds of Ce, Yb and the actinides in our tests, it told rightly whether a magnet has a net moment or is an antiferromagnet in 29 of 41, and gave moments to 30 of 43 that have no magnetic order."}, "notes": ["The moments are spins alone, and a site's is that within a sphere whose radius is about 0.4 of its atom's shortest bond.", "A label such as Co1 counts that element's sites, in the structure's order.", "Moments that are too large can reverse the polarisation's sign, as they do in iron.", "r²SCAN leaves the 4f electron of trivalent Ce at the Fermi level, which can make an insulator a metal. A partly filled 4f shell has several states in r²SCAN, and a calculation can end in one that is up to 0.1 eV per atom above the lowest.", "In our tests r²SCAN made most magnetic metals' net moments too large, a few by over half. A weak moment can be several times too large, and even a large one may not be real.", "The moment on Ce is the spin alone, without the orbital moment, which opposes the spin and is usually larger."], "caution": "Some of these results are doubtful; see the notes after them.", "values": {"magnetic_order": "ferrimagnetic", "kind_of_order_is_decided_in_this_method": true, "net_moment_μB_per_formula_unit": 8.84, "magnetisation_T": 0.55, "site_moments_μB": {"Ce": -0.81, "Co1": 0.49, "Co2": 1.36, "B": -0.07}, "spin_polarisation_at_fermi_level_percent": -20, "list_of_orders": [{"order": "the ground state's order (spins opposed in none of the Co2–Co2 pairs at 2.45 Å, none of the Co1–Co2 pairs at 2.46 Å and all of the Ce–Co2 pairs at 3.07 Å)", "energy_meV_per_magnetic_atom": 0}, {"order": "spins opposed in none of the Co2–Co2 pairs at 2.45 Å, 1/4 of the Co1–Co2 pairs at 2.46 Å and half of the Ce–Co2 pairs at 3.07 Å (0.4 μB on Ce and 0.5 to 1.5 μB on only 5/6 of the Co)", "energy_meV_per_magnetic_atom": 38}, {"order": "spins opposed in all of the Co2–Co2 pairs at 2.45 Å and all of the Ce–Co2 pairs at 3.07 Å (0.6 μB on Ce and 1.4 μB on only half of the Co)", "energy_meV_per_magnetic_atom": 76}]}, "measured": ["Measured: saturation moment per atom 0.284 μB (4 K, at 2 T).", "Measured: saturation moment per atom 0.24 μB (4 K, at 2 T).", "Measured: saturation moment per atom 0.237 μB (SrNi12B6 type, 77 K)."], "structure": {"cell": {"a": 9.389, "c": 7.341}, "sites": [["Ce", "3a", 0, 0, 0], ["Co", "18g", 0.366, 0, 0.5], ["Co", "18h", 0.0908, 0.9092, 0.3667], ["B", "18h", 0.1478, 0.8522, 0.6226]], "relaxed_in": "r²SCAN", "starting_structure": "a calculated one from the Materials Project"}, "ground_state": {"method": "r²SCAN", "program": "dft", "energy_above_hull_meV_per_atom": 0}, "notes_on_the_results": {"notes": ["By their coarse meshes of k-points, the list's energies can be several meV off.", "The polarisation is averaged over about 0.1 eV, and is negative since it favours the minority spin.", "Spins are parallel out to 2.56 Å, and opposed in all of the Ce–Co2 pairs at 3.07 Å and in none of the Co2–Co2 pairs at 3.54 Å. That leaves out the Co atoms with smaller moments.", "This is the lowest state found from 53 collinear starts. The list's distances and energies, per magnetic atom, are from rougher runs with fewer k-points, on the structure relaxed from parallel spins. Some spins of a parallel start turned over by themselves, so there is no relaxed parallel state to compare with. The list leaves out further states, from +87 up. The atoms that count as magnetic here are all of the Ce and half of the Co."]}}